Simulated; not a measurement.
{"formula": "KCdF3", "space_group": "Pm-3m", "property": "Bader charges", "method": {"name": "r²SCAN, with Bader's analysis of the density", "program": "our DFT code", "known_error": "In our tests on over 100 crystals, our DFT code's and VASP's mean charges of an element differed by 0.01 e in the median, and by about 0.3 e at most, in perchlorates, where our DFT code's match a calculation with all the electrons."}, "notes": ["A Bader charge is not an oxidation state: in a salt it's usually smaller, and in an alloy it also counts how the atoms share the space.", "Our own script averages the atoms' charges, and gives any maximum of the density on a bond between two like atoms of a non-metal or metalloid to those atoms.", "The remaining notes are on the crystal's structure and ground state.", "A real form can lie above another if it is made at high pressure or temperature. DFT can also misrank two forms, as r²SCAN puts rutile above anatase, and hcp Co above bcc.", "The gap of a halide in r²SCAN is typically 25 to 35% too narrow, by our tests."], "structure": {"cell": {"a": 4.386}, "sites": [["K", "1a", 0, 0, 0], ["Cd", "1b", 0.5, 0.5, 0.5], ["F", "3c", 0, 0.5, 0.5]], "relaxed_in": "r²SCAN", "starting_structure": "a calculated one from the Materials Project"}, "values": {"mean_charges_e": {"K": 0.92, "Cd": 1.49, "F": -0.8}, "mean_basin_volumes_Å3": {"K": 21.4, "Cd": 13.6, "F": 16.5}}, "ground_state": {"method": "r²SCAN", "program": "our DFT code", "energy_above_hull_meV_per_atom": 27, "magnetic_order": "none"}, "notes_on_the_results": {"notes": ["The remaining notes are on the crystal's structure and ground state.", "The crystal lies 27 meV per atom above another structure of this formula, a measured one (COD 1530090) in space group Pnma."]}, "run_times": {"this_property": ["Our DFT code, r²SCAN single point with Bader charges (5 atoms, 500 k-points): 3 s on 4 vCPUs (AMD EPYC)."]}}